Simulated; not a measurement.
{"formula": "NbWMoCr", "space_group": "F-43m", "property": "optical response and colour of a metal", "method": {"name": "r²SCAN", "program": "dft", "known_error": "In our tests on 21 metals, its reflectance near 633 nm missed the measured one by 4 percentage points in the median, but by 19 to 28 in copper, TiN and AuAl₂, and in an earlier test by 38 in VN."}, "notes": ["The spectrum is that of independent particles, without local fields or spin–orbit coupling. The free electrons' damping isn't calculated, but taken as 0.1 eV. The transitions between bands are smeared by 0.1 eV, and their lifetimes, which would smooth peaks and dips, are left out.", "A reflectance is a flat surface's at normal incidence, and the colour is that of its mirror reflection in daylight. They and ε are means over polarisations. The film is free-standing and has that mean ε, and the sunlight is AM1.5G. The sphere is far smaller than the wavelength, and a value for a range is a mean over photon energy. The dip is the lowest clear local minimum from 390 to 750 nm, and its place is only rough.", "These are the figures of the magnetic order that is given, and can change much with that order. The plasma energy and colour can be far off if the moments are false.", "The lowest plasmon is taken as the first energy at which ε₁ rises through zero with an ε₂ under 2, or under 5 if that zero is sharp. The strongest peak of energy loss can lie far higher. Over 8 eV ε₁ often grazes zero, so the plasmon can be many eV wide, and another zero could have counted. Its energy hasn't been tested against measurement.", "The remaining notes are on the crystal's structure and ground state.", "r²SCAN puts the magnetic metals Cr, Fe and Co too low in energy beside many of their compounds, so one that has been made can seem unstable, most of all where that element is among its competing phases."], "caution": "The crystal's structure or ground state is in some doubt; see the notes after the results.", "structure": {"cell": {"a": 6.241}, "sites": [["Nb", "4a", 0, 0, 0], ["W", "4b", 0.5, 0.5, 0.5], ["Mo", "4c", 0.25, 0.25, 0.25], ["Cr", "4d", 0.75, 0.75, 0.75]], "relaxed_in": "r²SCAN", "starting_structure": "a calculated one from the Alexandria database"}, "values": {"unscreened_plasma_energy_of_free_electrons_eV": 6.53, "lowest_plasmon_eV": 11.09, "interband_onset_eV": null, "reflectance_percent": {"450 nm": 59, "550 nm": 56, "633 nm": 56, "650 nm": 56}, "permittivity_at_633_nm": {"ε1": 3.5, "ε2": 26}, "dip_in_reflectance": {"wavelength_nm": 580, "reflectance_percent": 55}, "interband_ε2": {"0.5 eV": 58, "0.75 eV": 38, "1 eV": 39, "1.25 eV": 42, "1.5 eV": 30, "2 eV": 25, "3 eV": 25, "5 eV": 17}, "colour_CIELAB": {"L*": 80, "a*": 0, "b*": -3, "C*": 3}, "sunlight_absorbed_by_an_opaque_piece_percent": 36, "daylight_through_a_10_nm_film_percent": 15, "absorption_of_a_small_sphere_in_water_um2_per_um3": {"400 to 700 nm": 9.1, "700 to 1350 nm": 4.1}, "mean_interband_ε2_from_800_to_2500_nm": 40}, "ground_state": {"method": "r²SCAN", "program": "dft", "energy_above_hull_meV_per_atom": 130, "magnetic_order": "ferromagnetic", "kind_of_order_is_decided_in_this_method": false}, "notes_on_the_results": {"notes": ["The mean ε₁ first rises through zero at 1.76 eV, but with an ε₂ of 27 that is too damped to count as a plasmon. The lowest zero that is sharp, or has little loss, is the plasmon at 11.09 eV.", "Up to 8 eV, the mean ε₂ of the transitions between bands has a local peak of 32 at 2.5 eV. It is already over 1 at 0.3 eV, the lowest energy that is looked at, so no onset is given. A clear window, in which it stays under 1 just above the plasmon, is looked for only where the plasmon lies under 5 eV.", "Between 0.5 and 5 eV, a small sphere of it in water absorbs with its most prominent peak at 4.92 eV, where its cross-section for each volume is 34 μm² per μm³ and ε is −4.7 + 15i. The sphere's plasmon needs ε₁ near −3.5 and a small ε₂.", "The remaining notes are on the crystal's structure and ground state.", "The magnetic order is undecided, since the lowest states are too close to rank with confidence. DFT often gives a metal weak moments that the real one lacks, so this one's may not be real."]}, "run_times": {"this_property": ["r²SCAN single point with independent-particle optics (4 atoms, 15×15×15 k-mesh, 68 bands, k·p interpolation between the k-points, spin-polarised): 1.9 min on 4 vCPUs (AMD EPYC)."]}}